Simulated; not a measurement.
{"formula": "BaSr2MnS4", "space_group": "Cmcm", "property": "phonon spectrum", "method": {"name": "harmonic phonons by finite displacements in r²SCAN+rVV10", "program": "Our DFT code for the forces and phonopy 4.13 for the interpolation, with our own scripts for the force constants and sums", "known_error": "In our tests of r²SCAN, 11 of 136 crystals with a measured structure had an imaginary mode, and in 7 crystals whose lowest mode was at 20i to 73i cm⁻¹, VASP's lay within 9 cm⁻¹ of it."}, "notes": ["The force constants are from frozen waves at 8 distinct wavevectors, on a superlattice that is at least 8 Å across.", "Its magnetic state has less symmetry than its space group, as has any distortion that comes with it, which can split modes, and where it makes two kinds of one named point, the softer is listed.", "The LO–TO splitting is from Born charges and ε∞ found by perturbation theory in our DFT code with PBEsol+U, on the crystal as relaxed in PBEsol+U, with a U of 3.9 eV on Mn, so the longitudinal modes and the highest frequency are less sure than the rest.", "The optical frequencies at Γ are without the shift of the longitudinal modes.", "The zone's boundary is listed only where a wave doubles the cell.", "The dispersion's lines are in the reciprocal axes of the conventional cell, and run from Γ up to the wave that doubles the primitive cell. A point with * is interpolated, which is least sure for the lowest branches, and can make a real mode imaginary. At ζ = 0 the longitudinal modes have their shift for that direction. On a superlattice under 10 Å across, a low mode with * can be off by half or more, as one was in our test of HfVGe. The moments make some equivalent directions unlike. Each line is only one of those, and its indices don't say which.", "A negative frequency is an imaginary one.", "Wavevectors q are in the reciprocal axes of the conventional cell. After ≡ comes the shortest equivalent one.", "The remaining notes are on the crystal's structure and ground state.", "Without a U, the gap in r²SCAN+rVV10 of a compound with moments on an open d shell can be several times too narrow.", "r²SCAN+rVV10 can choose the wrong magnetic order, or give one to a crystal that really has none."], "caution": "Some of these results are doubtful; see the notes after them.", "values": {"has_imaginary_modes": true, "most_imaginary_frequency_cm-1": -52, "most_imaginary_at": "Γ", "highest_frequency_cm-1": 355, "optical_frequencies_at_gamma_cm-1": [-52, 53, 58, 59, 60, 61, 68, 78, 92, 97, 105, 111, 111, 111, 116, 122, 129, 133, 144, 146, 156, 156, 161, 166, 168, 168, 172, 177, 191, 209, 225, 228, 231, 234, 236, 244, 245, 256, 257, 259, 261, 314, 335, 338, 344], "highest_longitudinal_frequency_at_gamma_cm-1": 355, "frequencies_at_zone_boundary_cm-1": {"q = (1/2, 1/2, 0)": [-49, 26, 49, 76, 77, 78, 89, 93, 96, 102, 105, 106, 106, 110, 114, 116, 117, 127, 138, 142, 144, 152, 153, 160, 164, 171, 173, 180, 185, 186, 200, 203, 206, 208, 212, 215, 228, 230, 243, 244, 272, 272, 279, 279, 317, 318, 322, 323], "q = (1, 0, 0) ≡ (0, 1, 0)": [-48, 33, 39, 59, 63, 64, 68, 71, 74, 75, 79, 81, 84, 101, 104, 104, 109, 119, 120, 130, 138, 138, 141, 142, 153, 163, 163, 169, 170, 172, 183, 186, 211, 212, 220, 223, 245, 245, 254, 256, 257, 261, 266, 290, 318, 333, 337, 349], "q = (1/2, 1/2, 1/2)": [-36, -36, 66, 66, 78, 78, 92, 92, 99, 99, 101, 101, 112, 112, 115, 115, 120, 120, 143, 143, 148, 148, 150, 150, 171, 171, 177, 177, 184, 184, 202, 202, 207, 207, 214, 214, 229, 229, 244, 244, 272, 272, 279, 279, 318, 318, 322, 322], "q = (1, 0, 1/2) ≡ (0, 1, 1/2)": [-34, -34, 62, 62, 65, 65, 69, 69, 72, 72, 78, 78, 93, 93, 102, 102, 116, 116, 121, 121, 131, 131, 146, 146, 163, 163, 165, 165, 170, 170, 186, 186, 211, 211, 221, 221, 245, 245, 256, 256, 256, 256, 277, 277, 329, 329, 341, 341], "q = (0, 0, 1/2)": [10, 10, 30, 30, 47, 47, 49, 49, 74, 74, 86, 86, 101, 101, 108, 108, 119, 119, 120, 120, 138, 138, 154, 154, 163, 163, 163, 163, 170, 170, 190, 190, 225, 225, 234, 234, 236, 236, 244, 244, 257, 257, 260, 260, 337, 337, 344, 344]}, "dispersion_cm-1": {"(ζ, 0, 0)": {"ζ = 0": [-52, 0, 0, 0, 53, 58, 59, 60, 61, 68, 79, 92, 97, 105, 111, 111, 113, 116, 122, 129, 133, 144, 146, 156, 157, 161, 166, 168, 172, 177, 189, 191, 209, 225, 228, 231, 234, 235, 245, 253, 256, 259, 261, 311, 314, 335, 338, 344], "ζ = 1/2*": [-48, 26, 49, 76, 76, 78, 91, 95, 97, 98, 103, 104, 106, 111, 112, 116, 119, 129, 137, 140, 145, 150, 157, 161, 161, 172, 172, 179, 184, 187, 199, 203, 207, 208, 213, 214, 228, 230, 243, 244, 272, 272, 277, 282, 316, 319, 322, 324], "ζ = 1": [-48, 33, 39, 59, 63, 64, 68, 71, 74, 75, 79, 81, 84, 101, 104, 104, 109, 119, 120, 130, 138, 138, 141, 142, 153, 163, 163, 169, 170, 172, 183, 186, 211, 212, 220, 223, 245, 245, 254, 256, 257, 261, 266, 290, 318, 333, 337, 349]}, "(0, ζ, 0)": {"ζ = 0": [-52, 0, 0, 0, 53, 58, 59, 61, 65, 68, 78, 92, 97, 105, 111, 111, 111, 116, 122, 131, 133, 144, 156, 157, 161, 162, 166, 168, 168, 172, 177, 191, 209, 225, 231, 234, 235, 242, 244, 245, 256, 257, 261, 295, 314, 335, 338, 355], "ζ = 1/2*": [-47, 22, 35, 47, 49, 56, 58, 66, 67, 75, 79, 89, 92, 93, 108, 110, 113, 120, 121, 131, 134, 141, 149, 152, 155, 161, 165, 168, 171, 171, 180, 189, 210, 214, 224, 226, 244, 245, 247, 256, 256, 257, 264, 292, 316, 336, 336, 352], "ζ = 1": [-48, 33, 39, 59, 63, 64, 68, 71, 74, 75, 79, 81, 84, 101, 104, 104, 109, 119, 120, 130, 138, 138, 141, 142, 153, 163, 163, 169, 170, 172, 183, 186, 211, 212, 220, 223, 245, 245, 254, 256, 257, 261, 266, 290, 318, 333, 337, 349]}, "(0, 0, ζ)": {"ζ = 0": [-24, 0, 0, 0, 53, 58, 59, 60, 61, 76, 78, 92, 97, 107, 111, 111, 111, 116, 122, 129, 133, 144, 146, 156, 157, 161, 166, 168, 168, 172, 188, 191, 225, 228, 231, 234, 235, 237, 244, 245, 256, 257, 259, 261, 335, 338, 342, 344], "ζ = 1/4*": [-18, 10, 16, 26, 44, 52, 53, 61, 68, 77, 80, 90, 98, 106, 107, 110, 116, 117, 122, 126, 133, 142, 151, 155, 158, 161, 164, 167, 169, 171, 189, 191, 225, 226, 232, 235, 235, 237, 244, 244, 256, 257, 259, 261, 336, 338, 343, 345], "ζ = 1/2": [10, 10, 30, 30, 47, 47, 49, 49, 74, 74, 86, 86, 101, 101, 108, 108, 119, 119, 120, 120, 138, 138, 154, 154, 163, 163, 163, 163, 170, 170, 190, 190, 225, 225, 234, 234, 236, 236, 244, 244, 257, 257, 260, 260, 337, 337, 344, 344]}}, "density_of_states": {"bin_width_cm-1": 20, "percent_of_modes": [1, 1, 4, 7, 9, 10, 8, 8, 9, 5, 8, 4, 6, 6, 1, 2, 6, 1], "percent_imaginary": 2.9}, "mean_frequency_cm-1": null, "zero_point_energy_meV_per_atom": null, "vibrational_entropy_J_per_K_mol_atoms": null, "isochoric_heat_capacity_J_per_K_mol_atoms": null}, "structure": {"cell": {"a": 4.191, "b": 14.064, "c": 14.505}, "sites": [["Ba", "4c", 0, 0.1114, 0.25], ["Sr", "8f", 0, 0.3685, 0.0507], ["Mn", "4c", 0, 0.8414, 0.25], ["S", "4a", 0, 0, 0], ["S", "4c", 0, 0.4329, 0.25], ["S", "8f", 0, 0.2675, 0.6258]], "relaxed_in": "r²SCAN+rVV10", "starting_structure": "a calculated one from the Alexandria database"}, "ground_state": {"method": "r²SCAN+rVV10", "program": "our DFT code", "energy_above_hull_meV_per_atom": 41, "magnetic_order": "antiferromagnetic"}, "notes_on_the_results": {"notes": ["There are imaginary modes at 7 of the 8 wavevectors that were calculated. The lowest calculated mode is 52i cm⁻¹ at Γ. It has 58% of its kinetic energy on S and 33% on Ba. S moves furthest. So the crystal would distort at 0 K, unless zero-point motion prevents it. Heat can make such a structure stable, which harmonic phonons can't show.", "The sums over the modes don't count as values, since they need every mode to be real. With every imaginary mode, which is 2.9% of all, taken as a real one of the same size, the sums over the zone give a mean frequency of 166 cm⁻¹, a zero-point energy of 30.9 meV per atom, and at 298 K an entropy of 35.0 and a heat capacity of 23.4 J/(K·mol of atoms).", "The forces are those of its calculated antiferromagnetic order at 0 K."]}, "run_times": {"this_property": ["Our DFT code, r²SCAN+rVV10 single point, 124 runs (spin-polarised): from 32 s (32 atoms, 40 k-points) to 1.7 min (64 atoms, 20 k-points) on 16 vCPUs, summing to 2.2 h.", "Our DFT code, PBEsol+U single point (32 atoms, 12 k-points, spin-polarised): 27 s on 4 vCPUs (AMD EPYC).", "Our DFT code, PBEsol+U single point (32 atoms, 48 k-points, spin-polarised): 25 s on 16 vCPUs (AMD EPYC).", "Our DFT code, PBEsol+U relaxation (32 atoms, 12 k-points, spin-polarised, 5 steps): 25 s on 16 vCPUs (AMD EPYC).", "Our DFT code, PBEsol+U single point with band energies, 2 runs (32 atoms, 48 k-points, spin-polarised): 66 s (bands at 49 k-points) and 77 s (bands at 29 k-points) on 16 vCPUs (AMD EPYC).", "Our DFT code, PBEsol+U DFPT permittivity and Born charges with their ground state (32 atoms, 18 k-points, further k-points of its own for the field's response, spin-polarised): 2.2 min on 16 vCPUs (AMD EPYC).", "phonopy, phonon spectrum and thermal properties from given force constants (16 atoms): 5 s on 4 vCPUs (AMD EPYC).", "phonopy, phonon density of states from given force constants (16 atoms): 3 s on 4 vCPUs (AMD EPYC).", "phonopy, phonon dispersion from given force constants (16 atoms): 2 s on 4 vCPUs (AMD EPYC).", "Together these used 36 vCPU-hours."]}}